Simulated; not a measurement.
{"formula": "Pt7SnSb2", "space_group": "I4/mmm", "property": "Bader charges", "method": {"name": "r²SCAN, with Bader's analysis of the density", "program": "our DFT code", "known_error": "In our tests on over 100 crystals, our DFT code's and VASP's mean charges of an element differed by 0.01 e in the median, and by about 0.3 e at most, in perchlorates, where our DFT code's match a calculation with all the electrons."}, "notes": ["A Bader charge is not an oxidation state: in a salt it's usually smaller, and in an alloy it also counts how the atoms share the space.", "Our own script averages the atoms' charges, and gives any maximum of the density on a bond between two like atoms of a non-metal or metalloid to those atoms.", "Electrons between the atoms, as in an electride, count as an atom's unless the density has a maximum there.", "The values leave out spin–orbit coupling."], "structure": {"cell": {"a": 3.979, "c": 22.882}, "sites": [["Pt", "2a", 0, 0, 0], ["Pt", "4d", 0, 0.5, 0.25], ["Pt", "8g", 0, 0.5, 0.09], ["Sn", "2b", 0, 0, 0.5], ["Sb", "4e", 0, 0, 0.1687]], "relaxed_in": "r²SCAN", "starting_structure": "a calculated one from the Alexandria database"}, "values": {"mean_charges_e": {"Pt": -0.46, "Sn": 1.23, "Sb": 0.98}, "mean_basin_volumes_Å3": {"Pt": 19.2, "Sn": 13.6, "Sb": 16.8}}, "ground_state": {"method": "r²SCAN", "program": "our DFT code", "energy_above_hull_meV_per_atom": 15, "magnetic_order": "none"}, "run_times": {"this_property": ["Our DFT code, r²SCAN single point with Bader charges (10 atoms, 675 k-points): 34 s on 4 vCPUs (AMD EPYC)."]}}